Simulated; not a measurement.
{"formula": "Rb2NaPaSe4", "space_group": "P2/m", "property": "band gap", "method": {"name": "HSE06, without phonons or spin–orbit coupling, but for the values that name the coupling", "program": "dft", "known_error": "In our three tests on gaps that end in an empty f level, HSE06 without spin–orbit coupling lay 0 to 1.1 eV above the measured optical gap."}, "notes": ["The change that spin–orbit coupling makes to the gap is from HSE06 made self-consistent with it.", "Coordinates of k are in the reciprocal axes of the conventional cell.", "The remaining notes are on the crystal's structure and ground state.", "Few compounds of Pa have been made, so a missing competing phase is likelier than usual."], "structure": {"cell": {"a": 7.352, "b": 4.318, "c": 8.166, "beta": 107.24}, "sites": [["Rb", "1a", 0, 0, 0], ["Rb", "1e", 0.5, 0.5, 0], ["Na", "1f", 0, 0.5, 0.5], ["Pa", "1g", 0.5, 0, 0.5], ["Se", "2m", 0.264, 0, 0.6967], ["Se", "2n", 0.2855, 0.5, 0.3057]], "relaxed_in": "r²SCAN+rVV10", "starting_structure": "a calculated one from the Alexandria database"}, "values": {"band_gap_eV": 2.3, "gap_type": "indirect", "valence_top_at": "zone-boundary point k = (0.5, 0, −0.5)", "conduction_bottom_at": "zone-boundary point k = (0.5, 0.5, 0)", "least_direct_gap_eV": 2.4, "least_direct_gap_at": "zone-boundary point k = (0.5, 0.5, 0)", "band_gap_with_spin_orbit_eV": 2.07, "least_direct_gap_with_spin_orbit_eV": 2.18}, "ground_state": {"method": "r²SCAN+rVV10", "program": "dft", "energy_above_hull_meV_per_atom": 19, "band_gap_eV": 1.46, "band_gap_with_spin_orbit_eV": 1.2, "magnetic_order": "none"}, "run_times": {"this_property": ["HSE06 single point with band energies, 2 runs (8 atoms): 28 s (16 k-points, bands at 2 k-points) and 3.0 min (72 k-points, bands at 7 k-points) on 16 vCPUs (Intel Xeon).", "HSE06+SOC single point with band energies (8 atoms, 16 k-points, bands at 2 k-points): 7.0 min on 16 vCPUs (Intel Xeon).", "Together these used 2.8 vCPU-hours."]}}